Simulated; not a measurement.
{"reaction": "[Ni(H₂O)₆]²⁺ + C₂H₃O₃⁻ ⇌ [Ni(C₂H₃O₃)(H₂O)₄]⁺ + 2 H₂O", "what": "Binding of C₂H₃O₃⁻, to give Ni(II) with 1 × glycolate, at a net charge of +1", "ligand": {"name": "glycolate", "as_a_neutral_molecule": "C₂H₄O₃", "SMILES_without_its_movable_protons,_and_with_its_donors_numbered": "[O-:1]CC([O-:2])=[O:3]"}, "about": "An equilibrium in water at 25 °C and infinite dilution, of the sort that decides what wet etches, cleans and polishes dissolve and keep in solution. A complex here has one central atom, and is given in its lowest form found, with whatever number of bound waters that has. Ions and ligands are crossed to fill series, so many of these species would really precipitate, polymerise or react further, or form too slowly to be seen, and none of that is considered.", "series": ["Binding of C₂H₃O₃⁻, to give M(II) with 1 × glycolate, at a net charge of +1", "Binding of L, with a charge of −1, to give Ni(II) with 1 × L, at a net charge of +1", "Binding of C₂H₃O₃⁻, to give Ni(II) with n × glycolate, at a net charge of +2 − n"], "method": {"solvent": "There are two models of the water, both inside a continuum. The fuller one gives each solute 12 explicit outer waters, beyond any that are bound to its centre. The other has no outer waters. The continuum has no hydrogen bonds, and hydrates small or highly charged ions too weakly, so without outer waters a reaction that neutralises charge is often too favourable by many powers of ten.", "structures": "The learned potential OrbMol-v2, with a cheap continuum and corrections from DFT, searched the number of bound waters, the donors, the protons' places, the shape and the conformation. The lowest forms were then relaxed in B3LYP-D4 by PySCF, in C-PCM water with SMD's radii, with def2-SVP on H to F, def2-TZVP on heavier atoms (less the main groups' f functions), and diffuse functions on N, chalcogens and halogens. They were ranked by their free energy in ωB97M-V, the main method, less 8 kJ/mol for each bound water, which is our estimate of its gain from outer waters. The lowest was given outer waters, as were any close second and any likely form with one or two more bound waters, which may last only among outer ones. The lowest of those was then taken, by that method and the potential's vibrations, or by DFT's own where those were in doubt. It's used in every method. The model with no outer waters uses the form from which that cluster was begun, which needn't be its own lowest. Except under its clusters, a species is described below as it is with no outer waters.", "outer_waters": "The learned potential searched about 250 arrangements of the outer waters on that form, and B3LYP-D4 relaxed the whole of the likeliest cluster in which the solute keeps its protons and ligands. Its vibrations are from one-sided differences of DFT's forces, less the potential's estimate of their anharmonic error. A solute X has the chemical potential of X(H₂O)₁₂, less that of (H₂O)₁₂ at a twelfth of the liquid's concentration. One minimum so stands for the liquid's many arrangements. Bound waters may come off as it relaxes, which leaves more than 12 outer ones, and those further ones are subtracted at water's own chemical potential. The solute's conformation isn't searched again among the waters, so it may keep an inner hydrogen bond that they would really open. A free ligand, or an ion with only water's ligands, usually has the mean of two or three independent searches. Any CCSD(T) value with outer waters is ωB97M-V's, plus what CCSD(T) changes in the reaction without them, in which each proton is for this counted as H₃O⁺ less H₂O. There is none if a species has another form among the waters.", "free_energies": "All methods share the terms for nuclear motion: a rigid rotor with B3LYP-D4's unscaled harmonic vibrations, from differences of its forces, with Grimme's free-rotor entropy for modes under about 100 cm⁻¹. Small imaginary wavenumbers, which waters' nearly free turns often give, count as real. The terms include the spin's multiplicity and the symmetry number, which for a complex and its clusters is that of its donors on the nearest ideal polyhedron, halved if it's chiral and its ligand isn't. A linear complex has the whole molecule's, if that is larger. Other forms, conformers and orbital degeneracy aren't counted. Solutes are at 1 mol/L, and water is the pure liquid.", "energies": "Final energies are single points by PySCF, in the def2-TZVPD basis with density fitting, in SMD's continuum of water at 25 °C, with SMD18's radii for Br and I and at least 2 Å for each metal. Elements past Kr have def2's scalar-relativistic core potentials, and there is no other relativity, no spin–orbit coupling and no counterpoise correction. The second continuum is C-PCM, with 1.2 times the van der Waals radii (1.32 Å for H, and at least 2.4 Å for metals) and no surface tensions. The values in a vacuum are on the same structures. There most ions with two or more negative charges don't bind their last electrons, which only the basis holds in. Open shells are unrestricted. Several fillings of the centre's open shell were tried where its levels lie close. ", "water": "With outer waters, a water molecule's chemical potential is the step from (H₂O)₁₂ to (H₂O)₁₃, by the means of about 16 searches of each. Without them, it's that of one molecule in the continuum, at 55.34 mol/L.", "properties": "Charges, spins and Wiberg's bond orders are of ωB97M-V's orbitals in SMD, in intrinsic atomic orbitals that are built on the free atoms' Hartree–Fock orbitals. The frontier levels are that calculation's too, where the lowest empty one is often a diffuse state, and the dipole is about the centre of mass.", "tests": "Of 464 species that were searched again with twice the starts, 13 came out over 14 kJ/mol lower with outer waters, which is 2.5 powers of ten in a constant, and 13 as much higher. The largest fall was 25 kJ/mol. Of 925 searches of outer waters on ions that had several, 1 ended over 25 kJ/mol above their middle one, or the lower of two. Such a stray is left out, but wouldn't be noticed in a complex with a ligand, which nearly always has only one. In 189 reactions with no outer waters, ωB97M-V/def2-QZVPPD was 2.9 kJ/mol from the main method on average (4.2% of their free energies' mean size). In 189 reactions with no outer waters, ωB97M-V by Psi4 was 0.9 kJ/mol from the main method on average (1.3% of their free energies' mean size).", "runs": "The runs below include those on rival forms, whose warnings needn't apply to the forms that are used."}, "results": [{"model": "with 12 outer waters", "equation": "[Ni(H₂O)₆]²⁺ + C₂H₃O₃⁻ ⇌ [Ni(C₂H₃O₃)(H₂O)₄]⁺ + 2 H₂O", "known_error": "Against 553 binding constants that were measured, or follow from measured constants, ωB97M-V's values with 12 outer waters were 2.5 powers of ten off on average (50% of their mean size), with a mean error of +1.8. The other methods' average misses were: PBE0-D3(BJ) 3.3, r²SCAN-D4 2.9, CCSD(T) 2.5 (on 131). Between like-charged cases that differ only in the ion or the ligand, the 2741 changes were off by 67% of their measured mean size, and 92% of the 1754 of a power of ten or more had the right sign. Within one oxidation state, the 2708 changes were off by 67% of their measured mean size, and 92% of the 1736 of a power of ten or more had the right sign. The check of ωB97M-V, whose marks were 2 powers of ten, 50% and 85%, was missed. For the 172 with a ligand that we class, like this one, as binding by two donors, the mean error was +2.3, with a standard deviation of 1.8. For the 137 with this case's charges, the mean error was +1.3, with a standard deviation of 2.0. For the 43 with this ion, the mean error was +3.4, with a standard deviation of 2.5. For the 6 with this ligand, the mean error was +3.6, with a standard deviation of 1.6.", "scatter": "Independent searches of one solute's outer waters scatter by about 6 kJ/mol, which here is a standard deviation of about 1.3 in the value.", "log₁₀ K of binding": {"ωB97M-V": 7.2, "PBE0-D3(BJ)": 9.1, "r²SCAN-D4": 8.4}, "agreement": "The 3 methods agree in sign, and span 1.9, or 26% of ωB97M-V's value. They share the structures and the model of the water, whose errors aren't in that spread."}, {"model": "with no outer waters", "equation": "[Ni(H₂O)₆]²⁺ + C₂H₃O₃⁻ ⇌ [Ni(C₂H₃O₃)(H₂O)₄]⁺ + 2 H₂O", "known_error": "Against 553 binding constants that were measured, or follow from measured constants, ωB97M-V's values with no outer waters were 9.3 powers of ten off on average (185% of their mean size), with a mean error of +9.3. The other methods' average misses were: PBE0-D3(BJ) 10.0, r²SCAN-D4 10.1, LC-ωPBE-D3(BJ) 10.4, CCSD(T) 9.1 (on 188). Between like-charged cases that differ only in the ion or the ligand, the 2741 changes were off by 121% of their measured mean size, and 93% of the 1754 of a power of ten or more had the right sign. Within one oxidation state, the 2708 changes were off by 120% of their measured mean size, and 93% of the 1736 of a power of ten or more had the right sign. The check of ωB97M-V, whose marks were 2 powers of ten, 50% and 85%, was missed. For the 172 with a ligand that we class, like this one, as binding by two donors, the mean error was +9.8, with a standard deviation of 4.6. For the 137 with this case's charges, the mean error was +7.7, with a standard deviation of 4.2. For the 43 with this ion, the mean error was +9.3, with a standard deviation of 5.4. For the 6 with this ligand, the mean error was +5.4, with a standard deviation of 1.6.", "log₁₀ K of binding": {"ωB97M-V": 7.2, "PBE0-D3(BJ)": 7.0, "r²SCAN-D4": 7.1, "LC-ωPBE-D3(BJ)": 7.7}, "agreement": "The 4 methods agree in sign, and span 0.7, or 10% of ωB97M-V's value. They share the structures and the model of the water, whose errors aren't in that spread.", "in_another_continuum": {"ωB97M-V in C-PCM": 9.8}}], "free_energy's_parts_kJ_per_mol": {"ωB97M-V energy in a vacuum": -725.9, "ωB97M-V SMD solvation": 701.5, "B3LYP-D4 nuclear motion, with spin and symmetry": -16.7, "total with no outer waters": -41.1, "ωB97M-V change to the model with outer waters": -0.1, "total with 12 outer waters": -41.3}, "species": [{"species": "[Ni(H₂O)₆]²⁺", "spin": "triplet", "spins_tried": ["triplet"], "ωB97M-V_⟨S²⟩": 2.003, "coordination_number": 6, "shape": "octahedral", "bonds_to_the_centre": [{"donor": "H₂O", "B3LYP-D4_lengths_Å": [2.083, 2.084, 2.085, 2.086, 2.086, 2.088], "ωB97M-V_bond_orders": [0.17, 0.17, 0.17, 0.17, 0.17, 0.16]}], "ωB97M-V_charges_e": {"Ni": 1.42, "H₂O, on average": 0.1}, "ωB97M-V_spin_on_the_centre": 1.78, "most_positive_proton": {"on": "O", "ωB97M-V_charge_e": 0.436, "B3LYP-D4_bond_length_Å": 0.972}, "ωB97M-V_levels_eV": {"highest filled": -11.33, "lowest empty": 0.349}, "ωB97M-V_dipole_D": 3.65, "ωB97M-V_SMD_solvation_energy_kJ_per_mol": -916.6, "B3LYP-D4_zero_point_energy_kJ_per_mol": 390.5, "B3LYP-D4_symmetric_stretch_of_the_bonds_to_the_centre_cm⁻¹": 361, "symmetry_number": 24, "searched": {"relaxations by the learned potential": 264, "constitutions ranked by DFT": 7, "forms that DFT began to relax": 5}, "its_clusters_with_outer_waters": [{"hydrogen_bonds_given_to_the_outer_waters": 12, "hydrogen_bonds_taken_from_them": 6, "ωB97M-V_charge_on_them_e": 0.51, "B3LYP-D4_bonds_to_the_centre_Å": {"H₂O": [2.1, 2.103, 2.104, 2.112, 2.113, 2.114]}, "ωB97M-V_chemical_potential_less_that_with_no_outer_waters_kJ_per_mol": -19.2}, {"hydrogen_bonds_given_to_the_outer_waters": 12, "hydrogen_bonds_taken_from_them": 5, "ωB97M-V_charge_on_them_e": 0.55, "B3LYP-D4_bonds_to_the_centre_Å": {"H₂O": [2.098, 2.099, 2.101, 2.102, 2.119, 2.124]}, "ωB97M-V_chemical_potential_less_that_with_no_outer_waters_kJ_per_mol": -19.9}, {"hydrogen_bonds_given_to_the_outer_waters": 12, "hydrogen_bonds_taken_from_them": 5, "ωB97M-V_charge_on_them_e": 0.56, "B3LYP-D4_bonds_to_the_centre_Å": {"H₂O": [2.079, 2.094, 2.108, 2.108, 2.121, 2.14]}, "ωB97M-V_chemical_potential_less_that_with_no_outer_waters_kJ_per_mol": -19.3}]}, {"species": "C₂H₃O₃⁻", "spin": "singlet", "the_ligands'_movable_protons_are_on": {"alcohol O": 1}, "most_positive_proton": {"on": "O", "ωB97M-V_charge_e": 0.384, "B3LYP-D4_bond_length_Å": 0.979}, "ωB97M-V_most_negative_donor's_charge_e": -0.77, "ωB97M-V_levels_eV": {"highest filled": -9.663, "lowest empty": 1.121}, "ωB97M-V_dipole_D": 4.49, "ωB97M-V_SMD_solvation_energy_kJ_per_mol": -275.6, "B3LYP-D4_zero_point_energy_kJ_per_mol": 140.9, "symmetry_number": 1, "searched": {"relaxations by the learned potential": 132, "constitutions ranked by DFT": 2, "forms that DFT began to relax": 1}, "its_clusters_with_outer_waters": [{"hydrogen_bonds_given_to_the_outer_waters": 0, "hydrogen_bonds_taken_from_them": 6, "ωB97M-V_charge_on_them_e": -0.37, "ωB97M-V_chemical_potential_less_that_with_no_outer_waters_kJ_per_mol": -4.8}, {"hydrogen_bonds_given_to_the_outer_waters": 1, "hydrogen_bonds_taken_from_them": 5, "ωB97M-V_charge_on_them_e": -0.29, "ωB97M-V_chemical_potential_less_that_with_no_outer_waters_kJ_per_mol": 5.3}, {"hydrogen_bonds_given_to_the_outer_waters": 1, "hydrogen_bonds_taken_from_them": 6, "ωB97M-V_charge_on_them_e": -0.34, "ωB97M-V_chemical_potential_less_that_with_no_outer_waters_kJ_per_mol": 8.6}]}, {"species": "[Ni(C₂H₃O₃)(H₂O)₄]⁺", "spin": "triplet", "spins_tried": ["triplet"], "ωB97M-V_⟨S²⟩": 2.003, "coordination_number": 6, "shape": "octahedral", "opposite_each_other": ["H₂O and H₂O", "H₂O and alcohol OH of C₂H₃O₃", "H₂O and carboxyl O of C₂H₃O₃"], "bonds_to_the_centre": [{"donor": "carboxyl O of C₂H₃O₃", "B3LYP-D4_lengths_Å": [2.017], "ωB97M-V_bond_orders": [0.21]}, {"donor": "alcohol OH of C₂H₃O₃", "B3LYP-D4_lengths_Å": [2.084], "ωB97M-V_bond_orders": [0.16]}, {"donor": "H₂O", "B3LYP-D4_lengths_Å": [2.086, 2.089, 2.104, 2.104], "ωB97M-V_bond_orders": [0.16, 0.16, 0.16, 0.16]}], "ωB97M-V_charges_e": {"Ni": 1.4, "C₂H₃O₃": -0.77, "H₂O, on average": 0.09}, "ωB97M-V_spin_on_the_centre": 1.78, "the_ligands'_movable_protons_are_on": {"alcohol O, bound to the centre": 1}, "most_positive_proton": {"on": "O", "ωB97M-V_charge_e": 0.435, "B3LYP-D4_bond_length_Å": 0.971}, "ωB97M-V_levels_eV": {"highest filled": -10.109, "lowest empty": 0.475}, "ωB97M-V_dipole_D": 18.27, "ωB97M-V_SMD_solvation_energy_kJ_per_mol": -429.0, "B3LYP-D4_zero_point_energy_kJ_per_mol": 408.0, "symmetry_number": 1, "searched": {"relaxations by the learned potential": 176, "constitutions ranked by DFT": 26, "forms that DFT began to relax": 9}, "other_forms": [{"form": "[Ni(C₂H₃O₃)(H₂O)₅]⁺", "spin": "triplet", "shape": "octahedral", "donors": {"carboxyl O of C₂H₃O₃": 1, "H₂O": 5}, "the_ligands'_movable_protons_are_on": {"alcohol O": 1}, "free_energy_above_it_with_no_outer_waters_kJ_per_mol": {"ωB97M-V": 2.5, "PBE0-D3(BJ)": -0.8, "r²SCAN-D4": -3.2, "LC-ωPBE-D3(BJ)": 5.1}}], "B3LYP-D4_harmonic_wavenumbers_cm⁻¹": "19 53 76 84 106 113 114 125 137 141 147 151 157 194 233 264 286 333 338 355 378 433 449 453 466 478 543 574 585 598 602 611 718 921 1002 1056 1194 1269 1365 1411 1450 1579 1580 1581 1590 1633 3069 3131 3746 3748 3749 3751 3778 3820 3821 3821 3826", "B3LYP-D4_atoms_Å": "Ni 0.000 0.000 0.000; O 1.939 -0.575 0.504; C 2.202 -1.952 0.197; C 1.102 -2.526 -0.698; O 0.066 -1.803 -0.901; O 1.273 -3.665 -1.163; H 3.170 -2.041 -0.319; H 2.236 -2.548 1.122; O -0.726 -0.844 1.785; O 0.769 0.948 -1.713; O 0.028 1.826 1.014; O -1.914 0.435 -0.704; H 2.218 -0.371 1.410; H -1.630 -0.566 2.010; H -0.764 -1.813 1.736; H 1.714 1.156 -1.640; H 0.337 1.789 -1.938; H 0.654 2.472 0.648; H 0.252 1.755 1.957; H -2.402 -0.354 -0.995; H -2.491 0.865 -0.052", "forms_compared_with_outer_waters": {"about": "Each is from its own search, and as DFT left it. Their free energies are by ωB97M-V and the learned potential's vibrations, and are unsure by about 10 kJ/mol. ", "forms": [{"form": "[Ni(C₂H₃O₃)(H₂O)₄]⁺", "spin": "triplet", "shape": "octahedral", "donors": {"alcohol OH of C₂H₃O₃": 1, "carboxyl O of C₂H₃O₃": 1, "H₂O": 4}, "the_ligands'_movable_protons_are_on": {"alcohol O, bound to the centre": 1}, "free_energy_kJ_per_mol": 0}, {"form": "[Ni(C₂H₃O₃)(H₂O)₅]⁺", "spin": "triplet", "shape": "octahedral", "donors": {"carboxyl O of C₂H₃O₃": 1, "H₂O": 5}, "the_ligands'_movable_protons_are_on": {"alcohol O": 1}, "free_energy_kJ_per_mol": 17}]}, "its_clusters_with_outer_waters": [{"hydrogen_bonds_given_to_the_outer_waters": 8, "hydrogen_bonds_taken_from_them": 5, "ωB97M-V_charge_on_them_e": 0.32, "B3LYP-D4_bonds_to_the_centre_Å": {"carboxyl O of C₂H₃O₃": [2.048], "alcohol OH of C₂H₃O₃": [2.078], "H₂O": [2.084, 2.104, 2.11, 2.112]}, "ωB97M-V_chemical_potential_less_that_with_no_outer_waters_kJ_per_mol": -34.6}], "the_first_cluster's_B3LYP-D4_atoms_Å": "Ni 0.000 0.000 0.000; O 1.571 -0.997 0.925; C 1.930 -2.207 0.273; C 0.798 -2.679 -0.633; O -0.129 -1.842 -0.887; O 0.832 -3.843 -1.083; H 2.825 -2.066 -0.357; H 2.148 -2.997 1.009; O -1.301 -0.649 1.530; O 1.266 0.605 -1.568; O 0.207 1.805 1.021; O -1.628 0.772 -1.101; H 2.380 -0.441 1.140; H -2.139 -0.132 1.476; H -1.565 -1.604 1.418; H 2.066 1.116 -1.286; H 0.798 1.195 -2.180; H 0.614 2.536 0.493; H 0.741 1.746 1.856; H -1.902 0.079 -1.758; H -2.398 0.889 -0.490; O 3.539 0.607 1.570; H 3.007 1.042 2.273; H 3.535 1.238 0.815; O -2.037 -1.362 -2.726; H -2.865 -1.840 -2.562; H -1.370 -1.786 -2.134; O -0.939 3.216 -2.121; H -1.218 2.309 -1.836; H -0.985 3.226 -3.089; O 1.166 3.845 -0.524; H 1.044 4.738 -0.169; H 0.464 3.719 -1.210; O -3.377 1.034 0.958; H -3.077 1.918 1.304; H -4.342 1.002 1.036; O 1.608 1.537 3.323; H 1.565 2.264 3.961; H 1.043 0.805 3.690; O -1.805 -4.625 -1.014; H -0.861 -4.387 -1.186; H -2.301 -4.203 -1.732; O -2.000 -3.235 1.366; H -1.997 -3.714 0.501; H -2.859 -3.432 1.768; O 3.296 2.185 -0.688; H 4.024 2.455 -1.268; H 2.675 2.951 -0.640; O -2.109 3.253 1.734; H -2.199 3.893 0.988; H -1.272 2.774 1.545; O -0.006 -0.521 3.960; H -0.662 -0.361 4.655; H -0.524 -0.565 3.120; O -2.303 4.950 -0.457; H -1.889 4.376 -1.144; H -3.218 5.075 -0.749"}], "run_times": ["a search by a learned potential (OrbMol-v2, with a cheap continuum), with single points by B3LYP-D4 in C-PCM water in PySCF, 3 runs (3 to 19 atoms): 18 to 114 s each on 8 vCPUs (AMD EPYC, Intel Xeon).", "relaxation of the likeliest forms by B3LYP-D4 in C-PCM water, in PySCF (19 atoms): 481 s on 8 vCPUs (AMD EPYC).", "a search by a learned potential (OrbMol-v2, with a cheap continuum), with single points and forces by B3LYP-D4 in C-PCM water in PySCF, 2 runs (19 to 24 atoms): 189 to 1,071 s each on 8 vCPUs (AMD EPYC).", "relaxation of the likeliest forms by B3LYP-D4 in C-PCM water, in PySCF, 2 runs (3 to 8 atoms): 17 to 38 s each on 4 vCPUs (AMD EPYC).", "vibrations by B3LYP-D4 in C-PCM water, in PySCF, 2 runs (3 to 8 atoms): 5 to 54 s each on 4 vCPUs (AMD EPYC, Intel Xeon).", "def2-TZVPD single points in PySCF, in four functionals in SMD water, and in ωB97M-V also in C-PCM and a vacuum, 10 runs (3 to 24 atoms): 11 to 1,743 s each on 4 vCPUs (AMD EPYC).", "vibrations by B3LYP-D4 in C-PCM water, in PySCF, 3 runs (19 to 24 atoms): 258 to 879 s each on 16 vCPUs (AMD EPYC).", "a search of outer waters by a learned potential (OrbMol-v2, with a cheap continuum), 8 runs (44 to 60 atoms): 566 to 1,250 s each on 32 vCPUs (AMD EPYC, Intel Xeon).", "relaxation with outer waters by B3LYP-D4 in C-PCM water, in PySCF, 6 runs (44 to 55 atoms): 352 to 1,260 s each on 16 vCPUs (AMD EPYC, Intel Xeon).", "vibrations with outer waters by B3LYP-D4 in C-PCM water, in PySCF, 16 runs (44 to 57 atoms): 1,260 to 3,637 s each on 32 vCPUs (AMD EPYC, Intel Xeon).", "def2-TZVPD single points in PySCF, in three functionals in SMD water, 6 runs (44 to 55 atoms): 666 to 1,486 s each on 16 vCPUs (AMD EPYC, Intel Xeon).", "relaxation of the likeliest forms by B3LYP-D4 in C-PCM water, in PySCF (24 atoms): 959 s on 16 vCPUs (AMD EPYC).", "relaxation with outer waters by B3LYP-D4 in C-PCM water, in PySCF, 2 runs (57 to 60 atoms): 1,272 to 1,774 s each on 32 vCPUs (AMD EPYC, Intel Xeon).", "def2-TZVPD single points in PySCF, in three functionals in SMD water, 2 runs (57 to 60 atoms): 900 to 1,369 s each on 32 vCPUs (AMD EPYC, Intel Xeon)."]}